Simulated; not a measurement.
{"material": "amorphous SiO₂/largely crystalline HfO₂ with an oxide layer of 75% Y and 25% P", "family": "dipole layers between amorphous silica and largely crystalline hafnia", "design": {"dopant": "P", "codopant": "Y", "share": 75}, "added_cations_1e14_per_cm2": {"P": 1.81, "Y": 5.44}, "method": "Learned potentials made this structure. NEP89 quenched the two films, and PET-MAD relaxed them, and then, with every mass set to 25 u, melted the middle of the stack at 5000 K, held it at 3200 K for 4.5 ps, cooled it to 1400 K in 9 ps and then to 100 K, and relaxed it. r²SCAN at 500 eV (PAW, Γ point, dipole correction) then relaxed it for up to 12 steps, towards 0.12 eV/Å. Atoms tagged 0 stayed where the potentials put them, and those tagged 2 moved as one body. The undoped stacks' and crystalline oxides' values were calculated beforehand in the DFT code, with the same PAW files. A threshold shift is the vacuum step of a blank, which is the same stack with a layer of HfO₂, less this stack's. In trials with P alone, no chain of bonds joined the silica to the hafnia in 3 of 16 cells. The shift of such a cell is that of two separate faces with the oxide between them, and not of a bonded gate stack.", "check_against_measurements": "This method missed its check: for six elements, differences between mean shifts were 0.32 V off, where 0.25 was allowed and predicting no change gives 0.44. That supports a large change's direction, and not its size. The other quantities are unchecked. No measured shift was compared for P. Measured with Y alone, in other stacks: −0.14 V for 0.1 nm of its oxide, and −0.22 V for 0.7 nm (Zheng et al., IEEE Transactions on Electron Devices, 2022).", "limits": "There is no silicon channel, gate metal or fixed charge, and the layer was put at the interface by hand. The potentials have no explicit long-range electrostatics. PET-MAD's energies favour large dipoles more than r²SCAN's do, so it probably exaggerates differences between layers. The slab's free faces can set its gap. The melt's height is fixed by an assumed volume for each oxide, which the added thickness mostly repeats.", "note": "This is one small glass. Its step scatters from glass to glass by 0.6 to 1.2 V, depending on the layer, so only the mean of many is a prediction. A state's shares are as the DFT code divides it among the atoms, and another division would give other shares.", "zero_of_the_shifts": "The blank only adds HfO₂ to HfO₂, which should shift nothing, yet its vacuum step lies 0.26 ± 0.05 V from that of the stack with no layer, for an unknown cause. So the zero of these shifts is unsure by about that much, and those from the blank were mostly more negative than the measured ones.", "threshold_shift_of_all_cells_V": {"mean": -0.339, "standard_error": 0.076, "cells": 128, "mean_from_the_stack_with_no_layer": -0.074}, "r2SCAN": {"vacuum_step_hafnia_less_silica_eV": 0.189, "slab_gap_eV": 2.16, "highest_filled_state_shares": {"O": 0.93, "Si": 0.0, "Hf": 0.04, "Y": 0.03, "P": 0.0}, "lowest_empty_state_shares": {"O": 0.5, "Si": 0.5, "Hf": 0.0, "Y": 0.0, "P": 0.0}, "threshold_shift_V": -1.833, "largest_force_left_eV_per_angstrom": 0.09, "dopants": {"P": {"effective_coordination_number": 3.97, "oxygen_bond_angstrom": 1.534, "share_of_its_oxygens_on_Si": 0.0, "share_of_its_oxygens_on_Hf": 0.62}, "Y": {"effective_coordination_number": 5.29, "oxygen_bond_angstrom": 2.257, "share_of_its_oxygens_on_Si": 0.31, "share_of_its_oxygens_on_Hf": 0.62}}, "Si_O_Si_bridges": 42, "oxygens_on_one_Si": 11, "O_O_bonds": 0}, "structure_from_the_learned_potentials": {"cell_angstrom": [10.5, 10.5, 30.0], "elements": "O O O O O O Si Si Si O O O Si O Si Si Si Si O O O O O Si O O O Si O O Si O O O Si O O O Si O O Si O O O O O Si Si O Si O O O O O Si O O Si O Si O Si Si Si O O Si O O O O Hf Hf O Hf Hf O O Hf O O O Hf O O O O O O O Hf O Hf O O O O O Hf Hf O O O Hf Hf Hf O Hf O Hf O O O Hf O Hf O O O O O Hf O O O O O Hf O O Hf O Hf O O O Hf O O Hf Hf O O O Y O Y P O O O O Y Y O O O O Y O O P Y O", "tags": "1100110000001101000110000111010110110110110000010000101110000101010101111222211212222121212221212122212221121111211212122121111222121111111122121111111111111111111111", "positions_angstrom": [[0.129, 5.719, 12.855], [4.689, 6.02, 12.715], [2.245, 6.961, 6.27], [9.739, 0.756, 5.483], [1.036, 4.136, 10.905], [6.911, 10.247, 10.687], [4.377, 3.445, 7.051], [8.325, 4.834, 6.831], [2.793, 5.748, 7.198], [3.972, 4.904, 6.419], [1.731, 2.239, 9.121], [9.006, 8.667, 5.811], [5.707, 8.564, 14.505], [6.771, 9.421, 13.743], [6.05, 4.673, 9.059], [5.837, 2.128, 13.563], [5.438, 9.182, 6.887], [8.047, 7.608, 6.608], [8.058, 1.578, 7.254], [0.463, 1.513, 11.205], [4.064, 7.852, 10.814], [2.16, 9.079, 8.02], [0.265, 2.458, 7.06], [9.608, 6.411, 8.842], [4.755, 3.789, 8.611], [6.917, 4.036, 10.218], [2.272, 7.075, 12.495], [0.706, 10.423, 11.539], [3.973, 8.956, 6.212], [6.39, 7.158, 14.924], [6.451, 1.424, 7.132], [5.125, 3.438, 14.135], [2.176, 5.268, 14.538], [10.213, 9.863, 7.69], [10.234, 4.932, 11.498], [2.943, 2.336, 11.435], [1.187, 9.284, 5.613], [5.713, 6.227, 9.502], [3.587, 0.881, 11.785], [9.506, 5.06, 7.944], [9.618, 5.989, 10.401], [1.365, 6.395, 13.701], [5.422, 9.258, 8.53], [1.712, 4.614, 7.67], [3.032, 2.526, 6.937], [6.487, 8.022, 6.481], [5.645, 2.652, 6.419], [4.444, 7.157, 9.459], [9.346, 2.083, 6.394], [3.34, 6.514, 8.51], [2.411, 8.58, 6.484], [6.914, 4.845, 7.678], [6.972, 1.521, 14.521], [8.411, 7.38, 8.217], [0.7, 9.544, 10.146], [10.009, 10.026, 12.502], [1.528, 2.608, 10.684], [0.404, 7.352, 8.614], [8.251, 6.157, 5.894], [1.647, 2.975, 7.692], [6.047, 0.08, 6.328], [3.852, 7.308, 12.388], [5.942, 1.275, 8.664], [7.499, 3.843, 11.724], [10.173, 9.781, 6.069], [5.713, 0.036, 9.706], [8.738, 3.546, 5.91], [4.288, 0.246, 10.461], [0.667, 8.96, 8.634], [6.851, 2.408, 12.205], [2.284, 10.407, 12.208], [4.732, 1.075, 12.917], [10.425, 6.395, 18.812], [1.834, 4.318, 22.985], [8.831, 4.312, 22.991], [0.082, 0.177, 22.693], [0.088, 6.902, 24.086], [7.019, 8.026, 20.373], [1.679, 9.367, 16.905], [7.086, 5.427, 22.706], [8.854, 0.116, 18.847], [7.086, 0.178, 22.7], [5.337, 5.758, 24.517], [0.067, 2.898, 22.502], [3.584, 1.649, 24.086], [0.089, 3.846, 19.122], [1.832, 0.509, 24.503], [0.201, 1.016, 18.834], [5.331, 2.946, 24.47], [10.399, 8.982, 18.71], [1.843, 8.202, 24.449], [3.602, 8.151, 22.497], [0.079, 1.65, 24.085], [4.32, 8.449, 13.485], [3.592, 6.904, 24.085], [3.279, 4.165, 18.666], [8.838, 8.199, 24.463], [9.347, 6.419, 15.636], [1.838, 5.762, 24.509], [1.826, 2.948, 24.452], [5.338, 9.564, 22.981], [10.42, 7.846, 20.359], [8.834, 0.504, 24.511], [3.587, 0.178, 22.691], [5.342, 8.2, 24.461], [7.027, 2.634, 20.353], [1.759, 10.25, 18.843], [5.337, 4.313, 22.994], [1.87, 4.03, 20.925], [3.689, 2.996, 20.355], [2.168, 1.498, 20.266], [5.872, 5.308, 14.192], [5.329, 0.503, 24.508], [7.284, 3.732, 18.705], [1.699, 9.268, 20.718], [7.082, 1.65, 24.093], [1.98, 6.772, 20.36], [8.833, 9.563, 22.984], [2.928, 2.876, 16.33], [8.841, 5.756, 24.515], [3.592, 2.899, 22.504], [8.775, 0.654, 16.972], [3.59, 5.426, 22.701], [3.034, 4.832, 16.273], [3.583, 9.029, 18.812], [5.372, 4.038, 20.92], [1.988, 6.124, 17.32], [8.825, 2.947, 24.468], [7.08, 2.897, 22.508], [1.836, 9.568, 22.977], [8.807, 9.237, 20.781], [0.084, 5.424, 22.7], [3.693, 7.92, 20.397], [5.345, 6.974, 19.602], [0.286, 2.351, 20.42], [8.671, 4.069, 20.913], [7.11, 1.189, 18.796], [5.344, 9.27, 20.876], [1.63, 5.187, 19.192], [8.535, 6.706, 20.326], [0.082, 8.149, 22.5], [7.09, 6.904, 24.092], [8.818, 4.979, 19.144], [7.092, 8.148, 22.502], [4.907, 8.914, 15.912], [8.892, 1.524, 20.473], [0.355, 7.599, 16.88], [3.446, 0.765, 15.334], [5.773, 7.255, 17.306], [8.464, 5.403, 16.315], [9.234, 4.29, 17.037], [5.227, 1.772, 16.86], [7.011, 8.959, 18.585], [4.799, 5.584, 16.146], [7.473, 2.283, 16.728], [5.263, 0.077, 18.801], [1.162, 7.65, 14.722], [3.237, 0.953, 17.885], [5.13, 1.608, 20.267], [7.719, 6.174, 17.493], [7.918, 0.189, 12.6], [9.12, 3.755, 11.677], [7.438, 4.631, 15.461], [3.73, 1.602, 16.56], [2.728, 9.294, 15.077], [7.144, 5.02, 12.708]]}, "structure_after_r2SCAN": {"cell_angstrom": [10.5, 10.5, 30.0], "elements": "O O O O O O Si Si Si O O O Si O Si Si Si Si O O O O O Si O O O Si O O Si O O O Si O O O Si O O Si O O O O O Si Si O Si O O O O O Si O O Si O Si O Si Si Si O O Si O O O O Hf Hf O Hf Hf O O Hf O O O Hf O O O O O O O Hf O Hf O O O O O Hf Hf O O O Hf Hf Hf O Hf O Hf O O O Hf O Hf O O O O O Hf O O O O O Hf O O Hf O Hf O O O Hf O O Hf Hf O O O Y O Y P O O O O Y Y O O O O Y O O P Y O", "tags": "1100110000001101000110000111010110110110110000010000101110000101010101111222211212222121212221212122212221121111211212122121111222121111111122121111111111111111111111", "positions_angstrom": [[-0.089, 5.562, 12.808], [4.393, 5.882, 12.465], [2.245, 6.961, 6.27], [9.739, 0.756, 5.483], [0.882, 4.058, 10.851], [6.753, 10.185, 10.719], [4.377, 3.445, 7.051], [8.325, 4.834, 6.831], [2.793, 5.748, 7.198], [3.972, 4.904, 6.419], [1.731, 2.239, 9.121], [9.006, 8.667, 5.811], [5.401, 8.408, 14.454], [6.546, 9.21, 13.748], [6.05, 4.673, 9.059], [5.611, 1.975, 13.388], [5.438, 9.182, 6.887], [8.047, 7.608, 6.608], [8.058, 1.578, 7.254], [0.333, 1.45, 11.132], [3.936, 7.871, 10.76], [2.16, 9.079, 8.02], [0.265, 2.458, 7.06], [9.608, 6.411, 8.842], [4.755, 3.789, 8.611], [6.912, 3.964, 10.154], [2.018, 7.01, 12.373], [0.559, 10.373, 11.516], [3.973, 8.956, 6.212], [5.974, 6.938, 14.817], [6.451, 1.424, 7.132], [4.782, 3.234, 13.887], [2.046, 5.134, 14.362], [10.213, 9.863, 7.69], [10.065, 4.818, 11.44], [2.806, 2.257, 11.467], [1.187, 9.284, 5.613], [5.704, 6.225, 9.512], [3.423, 0.764, 11.695], [9.506, 5.06, 7.944], [9.523, 5.941, 10.374], [1.166, 6.231, 13.575], [5.422, 9.258, 8.53], [1.712, 4.614, 7.67], [3.032, 2.526, 6.937], [6.487, 8.022, 6.481], [5.645, 2.652, 6.419], [4.438, 7.16, 9.459], [9.346, 2.083, 6.394], [3.34, 6.514, 8.51], [2.411, 8.58, 6.484], [6.914, 4.845, 7.678], [6.717, 1.354, 14.364], [8.411, 7.38, 8.217], [0.584, 9.495, 10.134], [9.864, 9.972, 12.477], [1.422, 2.546, 10.678], [0.404, 7.352, 8.614], [8.251, 6.157, 5.894], [1.647, 2.975, 7.692], [6.047, 0.08, 6.328], [3.603, 7.226, 12.269], [5.942, 1.275, 8.664], [7.339, 3.743, 11.702], [10.173, 9.781, 6.069], [5.618, 0.041, 9.691], [8.738, 3.546, 5.91], [4.132, 0.251, 10.313], [0.667, 8.96, 8.634], [6.67, 2.3, 12.097], [2.139, 10.296, 12.093], [4.605, 0.838, 12.785], [9.866, 6.047, 18.566], [1.216, 3.917, 22.715], [8.213, 3.911, 22.721], [-0.536, -0.224, 22.423], [-0.531, 6.5, 23.816], [6.446, 7.688, 20.148], [1.106, 9.089, 16.7], [6.467, 5.026, 22.436], [8.253, -0.252, 18.586], [6.467, -0.223, 22.43], [4.718, 5.357, 24.247], [-0.552, 2.497, 22.232], [2.965, 1.248, 23.816], [-0.495, 3.502, 18.871], [1.214, 0.108, 24.233], [-0.413, 0.677, 18.575], [4.713, 2.545, 24.2], [9.811, 8.642, 18.459], [1.224, 7.8, 24.179], [2.983, 7.75, 22.228], [-0.54, 1.249, 23.815], [4.053, 8.302, 13.421], [2.974, 6.503, 23.815], [2.701, 3.822, 18.354], [8.22, 7.798, 24.193], [8.966, 5.989, 15.377], [1.22, 5.361, 24.239], [1.208, 2.547, 24.182], [4.719, 9.162, 22.711], [9.845, 7.502, 20.099], [8.216, 0.102, 24.241], [2.968, -0.223, 22.421], [4.724, 7.799, 24.191], [6.409, 2.279, 20.074], [1.172, 9.958, 18.609], [4.719, 3.912, 22.724], [1.278, 3.662, 20.641], [3.088, 2.618, 20.083], [1.564, 1.141, 19.968], [5.443, 5.118, 14.018], [4.71, 0.102, 24.239], [6.686, 3.42, 18.446], [1.087, 8.905, 20.454], [6.463, 1.249, 23.823], [1.426, 6.416, 20.099], [8.215, 9.162, 22.714], [2.359, 2.604, 15.963], [8.222, 5.355, 24.245], [2.973, 2.498, 22.235], [8.205, 0.277, 16.714], [2.971, 5.024, 22.431], [2.652, 4.543, 16.197], [2.991, 8.733, 18.555], [4.759, 3.652, 20.639], [1.476, 5.834, 17.1], [8.206, 2.546, 24.199], [6.461, 2.495, 22.238], [1.217, 9.166, 22.708], [8.21, 8.867, 20.531], [-0.535, 5.023, 22.43], [3.122, 7.593, 20.119], [4.781, 6.645, 19.324], [-0.342, 1.998, 20.154], [8.073, 3.689, 20.643], [6.522, 0.862, 18.506], [4.75, 8.907, 20.604], [1.043, 4.846, 18.941], [7.935, 6.346, 20.048], [-0.537, 7.748, 22.23], [6.471, 6.502, 23.822], [8.247, 4.628, 18.898], [6.473, 7.747, 22.233], [4.58, 8.75, 15.859], [8.272, 1.157, 20.203], [-0.177, 7.291, 16.652], [2.93, 0.503, 14.987], [5.38, 6.948, 17.127], [8.026, 5.037, 16.063], [8.713, 3.883, 16.797], [4.664, 1.536, 16.53], [6.49, 8.628, 18.345], [4.418, 5.279, 16.0], [6.988, 1.994, 16.544], [4.696, -0.273, 18.409], [0.803, 7.426, 14.594], [2.666, 0.656, 17.53], [4.508, 1.237, 19.91], [7.306, 5.855, 17.221], [7.73, 0.009, 12.657], [8.956, 3.661, 11.67], [6.968, 4.32, 15.219], [3.172, 1.343, 16.228], [2.348, 8.992, 15.034], [6.857, 4.918, 12.625]]}, "run_times": ["melt and quench of 2 cells with the learned potential PET-MAD, 64 runs (166 atoms): 2,109 to 5,119 s each on 4 vCPUs (AMD EPYC, Intel Xeon).", "r²SCAN relaxation, 128 runs (166 atoms): 110 to 1,414 s each on 16 vCPUs (AMD EPYC, Intel Xeon).", "HSE06 single point, 4 runs (166 atoms): 738 to 1,141 s each on 16 vCPUs (Intel Xeon)."]}